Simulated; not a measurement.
{"formula": "SrLa2O4", "space_group": "Pnma", "property": "large polarons", "method": {"name": "r²SCAN, by Fröhlich's model and Feynman's solution of it, from the band masses, the Born charges and the vibrations at Γ", "program": "dft", "known_error": "In our tests on six simple semiconductors and halides, the electrons' coupling lay within 20% of the value that follows from measurements in five (listed by Devreese, arXiv:cond-mat/0004497) and was half of it in CuCl (whose measured phonon we took from memory), and holes, edges of d or f bands and compounds of Pb, Bi or Po weren't tested."}, "notes": ["Masses are in electron masses, at the polar phonons' energy from each band edge, and α is the Fröhlich coupling. The model leaves out short-range forces, which can trap a carrier whatever its α.", "Here k is in the reciprocal vectors of the cell that is given.", "The remaining notes are on the crystal's structure and ground state.", "The gap in r²SCAN is typically 20 to 30% too narrow, by our tests."], "caution": "The crystal's structure or ground state is in some doubt; see the notes after the results.", "values": {"electron_frohlich_coupling": 3.57, "electron_polaron_binding_meV": 214, "electron_polaron_mass_m_e": 2.8, "hole_frohlich_coupling": null, "hole_polaron_binding_meV": null, "hole_polaron_mass_m_e": null, "mean_longitudinal_polar_phonon_meV": 57}, "structure": {"cell": {"a": 10.286, "b": 3.671, "c": 12.36}, "sites": [["Sr", "4c", 0.2572, 0.25, 0.1451], ["La", "4c", 0.063, 0.25, 0.8801], ["La", "4c", 0.1008, 0.25, 0.3923], ["O", "4c", 0.0173, 0.25, 0.2111], ["O", "4c", 0.0615, 0.25, 0.5855], ["O", "4c", 0.2722, 0.25, 0.805], ["O", "4c", 0.3513, 0.25, 0.5084]], "relaxed_in": "r²SCAN", "starting_structure": "a calculated one from the Alexandria database"}, "ground_state": {"method": "r²SCAN", "program": "dft", "energy_above_hull_meV_per_atom": 43, "magnetic_order": "none"}, "notes_on_the_results": {"notes": ["ε∞ is 4.17 and ε₀ is 28.8, and 1/ε∞ − 1/ε₀, as a mean over directions, is 0.205. The longitudinal polar modes that screen most lie between 43 and 69 meV.", "Electrons, at Γ: the conductivity mass is 1.2, and α uses ⟨√m⟩² = 1.2. Summed over the polar modes, α is 3.57, and with a mean phonon of 57 meV the length √(ħ/2mω) is 7.4 Å. The polaron is bound by 214 meV, and its mass is 2.8.", "Holes, at a point near k = (0, 0.43, 0.11): by our interpolation, one of their bands is flat, or curves the other way, in some direction, so no mass is given, and the model isn't applied.", "Each band within 0.12 eV of an edge is calculated out to 0.4 Å⁻¹ from it, and interpolated smoothly between the calculated directions. The conductivity mass is from the carriers' mean squared speed in those bands, by Boltzmann's weights. Their kT is set to two fifths of the phonons' energy, so that a parabolic band's current would be carried at that energy.", "For the coupling and the range of masses, a band is taken as a parabola in each direction, which understates α and the polaron's mass where it flattens further out. Where it doesn't reach the phonons' energy, the parabola is fitted where it comes nearest to that, and is rough. In the coupling, a split-off band counts by its Boltzmann factor at 300 K, or is left out if it's over 0.04 eV away and flat in some direction. A polaron's mass is the conductivity mass times the factor that Feynman's whole solution gives for the ellipsoid that best fits its band.", "The remaining notes are on the crystal's structure and ground state.", "Learned potentials relaxed some other structures of this formula and put them higher, and DFT didn't calculate them, so one may still be lower."]}, "run_times": {"this_property": ["r²SCAN DFPT Γ-point phonons, permittivity and Born charges with their ground state (28 atoms, 20 k-points, further k-points of its own for the field's response): 1.8 min on 16 vCPUs (AMD EPYC).", "r²SCAN single point with band energies, 3 runs (28 atoms, 20 k-points): from 26 s (bands at 56 k-points) to 1.7 min (bands at 204 k-points) on 16 vCPUs, summing to 2.9 min.", "r²SCAN single point with band energies, 3 runs (28 atoms, 20 k-points): from 20 s (bands at 1 k-point) to 26 s (bands at 7 k-points) on 4 vCPUs (AMD EPYC), summing to 66 s.", "Together these used 79 vCPU-minutes."]}}